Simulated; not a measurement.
{"formula": "Zn5Se4S", "space_group": "R3m", "property": "Seebeck coefficient against doping and temperature", "of": {"carriers": "electrons"}, "method": {"name": "Boltzmann equation at a constant relaxation time, on HSE06's bands with spin–orbit coupling, as our own script fitted them to its levels and r²SCAN's", "program": "The DFT code and BoltzTraP2 26.3.1", "known_error": "In our only tests with gaps over 1 eV in r²SCAN, on three oxides and TiCoSb, whose gaps reach 2.2 eV, it fell short of all 14 measured coefficients, typically by a third. Our checks add no k-points between the lines that a note describes, so a value can occasionally be off by several times what they show, above all where many bands cross near an edge, as in a supercell."}, "notes": ["Each mass is that of one parabolic band with as many electrons and the same conductivity or Seebeck coefficient.", "The values without an axis are for grains of all orientations side by side.", "While one sign of carrier conducts, the coefficient depends on how the relaxation time changes with energy, and not on its length. The second set of values has scattering in proportion to the density of states, which in doped crystals missed measurements by more, nearly always falling short, and sometimes had the wrong sign.", "The highest power factor is sought among the dopings of 10¹⁷ to 10²¹ per cm³ that give the coefficient the carriers' own sign, and leave the Fermi level within 0.5 eV of the gap.", "Doping only moves the Fermi level in the static crystal's bands, which is crude at 10²¹ per cm³. Phonon drag and polarons are left out, and whether the crystal can be so doped or so heated isn't calculated.", "The remaining notes are on the crystal's structure and ground state.", "The gap in r²SCAN is typically 20 to 30% too narrow, by our tests."], "caution": "Some of these results are doubtful; see the notes after them.", "values": {"net_doping_per_cm3": [1e+18, 1e+19, 1e+20, 1e+21], "seebeck_coefficient_microvolt_per_K": {"300 K": [-254, -94, -24, null], "600 K": [-343, -161, -47, null], "900 K": [-398, -209, -69, null]}, "seebeck_coefficient_with_scattering_by_density_of_states_microvolt_per_K": {"300 K": [-208, -60, -7, null], "600 K": [-291, -114, -15, null], "900 K": [-342, -155, -25, null]}, "seebeck_coefficient_by_axis_microvolt_per_K": {"a": {"300 K": [-254, -94, -25, null], "600 K": [-343, -161, -50, null], "900 K": [-399, -210, -73, null]}, "c": {"300 K": [-254, -94, -23, null], "600 K": [-343, -161, -41, null], "900 K": [-396, -207, -58, null]}}, "conductivity_over_relaxation_time_1e18_per_ohm_m_s": {"300 K": [0.18, 1.7, 13, null], "600 K": [0.17, 1.6, 12, null], "900 K": [0.16, 1.5, 12, null]}, "conductivity_over_relaxation_time_by_axis_1e18_per_ohm_m_s": {"a": {"300 K": [0.18, 1.7, 13, null], "600 K": [0.17, 1.6, 13, null], "900 K": [0.16, 1.5, 12, null]}, "c": {"300 K": [0.18, 1.7, 12, null], "600 K": [0.17, 1.6, 12, null], "900 K": [0.16, 1.5, 11, null]}}, "fermi_level_above_the_conduction_band_bottom_eV": {"300 K": [0.0, 0.1, 0.43, null], "600 K": [-0.07, 0.08, 0.42, null], "900 K": [-0.16, 0.04, 0.41, null]}, "conductivity_mass_in_electron_masses": {"300 K": [0.16, 0.17, 0.22, null], "600 K": [0.17, 0.17, 0.23, null], "900 K": [0.18, 0.18, 0.24, null]}, "seebeck_mass_in_electron_masses": {"300 K": [0.15, 0.15, 0.17, null], "600 K": [0.15, 0.16, 0.17, null], "900 K": [0.16, 0.16, 0.17, null]}, "highest_power_factor_over_relaxation_time_1e10_W_per_m_K2_s": {"300 K": 1.6, "600 K": 4.3, "900 K": 7.5}, "doping_at_that_power_factor_per_cm3": {"300 K": 5e+18, "600 K": 1e+19, "900 K": 3e+19}, "seebeck_coefficient_at_that_power_factor_microvolt_per_K": {"300 K": -134, "600 K": -138, "900 K": -141}, "gap_of_these_bands_eV": 2.32}, "structure": {"cell": {"a": 3.967, "c": 48.6}, "sites": [["Zn", "3a", 0, 0, 0], ["Zn", "3a", 0, 0, 0.1978], ["Zn", "3a", 0, 0, 0.3956], ["Zn", "3a", 0, 0, 0.5988], ["Zn", "3a", 0, 0, 0.7968], ["Se", "3a", 0, 0, 0.1474], ["Se", "3a", 0, 0, 0.5484], ["Se", "3a", 0, 0, 0.7464], ["Se", "3a", 0, 0, 0.9495], ["S", "3a", 0, 0, 0.3476]], "relaxed_in": "r²SCAN", "starting_structure": "a calculated one from the Materials Project"}, "ground_state": {"method": "r²SCAN", "program": "dft", "energy_above_hull_meV_per_atom": 8, "magnetic_order": "none"}, "notes_on_the_results": {"notes": ["The bands are r²SCAN's, corrected by a fit to HSE06's own levels at 35 k-points. Near the edges the fit misses a point that is left out of it by about 3 meV, on average.", "The bands have a gap of 2.32 eV, against a gap of 1.78 eV in r²SCAN with spin–orbit coupling.", "The sums count the calculated bands' states within 1.2 eV of the band edges, with BoltzTraP2's limit on the Fermi function's argument (fd._FD_XMAX) set to 60. For the second set, our script finds the mean squared velocity at each energy in bins of 0.005 meV, on up to eight randomly shifted k-meshes.", "BoltzTraP2 interpolated the bands from 260 k-points that symmetry leaves distinct, and misses further points near the edges by about 1 meV. The crystal's lattice planes lie up to 16.2 Å apart, so each k-point near a band edge was put on a line of 16 across the zone, at right angles to those planes. As a check, the sums were repeated with lines of half as many, and with a Fourier series that is smoother from one line to the next, each time with other random shifts. That changes the given tables of Seebeck coefficients and conductivities by 1% or less, with a coefficient's size taken as at least 86 μV/K and at most 500.", "A null Seebeck coefficient at one doping is where the Fermi level would lie over 0.5 eV beyond the gap, which wasn't calculated."]}, "run_times": {"this_property": ["r²SCAN+SOC single point with band energies, 5 runs (10 atoms, 49 k-points): from 20 s (bands at 28 k-points) to 1.7 min (bands at 94 k-points) on 16 vCPUs, summing to 4.2 min.", "r²SCAN+SOC single point with band energies, 2 runs (10 atoms, 49 k-points): 26 s (bands at 3 k-points) and 27 s (bands at 5 k-points) on 4 vCPUs (AMD EPYC).", "Gaussian-process model of a hybrid's correction to the bands, 3 runs: 2 s each on 4 vCPUs (AMD EPYC), summing to 6 s.", "HSE06+SOC single point with band energies, 2 runs (10 atoms, 25 k-points, light settings): 3.3 min (bands at 12 k-points) and 5.2 min (bands at 18 k-points) on 16 vCPUs (AMD EPYC).", "BoltzTraP2, band interpolation and Boltzmann transport, 3 runs (10 atoms, 22 bands): from 28 s to 32 s (both of those: 260 irreducible k-points) on 4 vCPUs (AMD EPYC), summing to 92 s.", "Together these used 3.6 vCPU-hours."]}}